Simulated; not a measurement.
{"formula": "Ba5Sb5As2", "space_group": "C2/m", "property": "plasma frequency and Fermi velocity", "method": {"name": "r²SCAN+rVV10", "program": "The DFT code and BoltzTraP2 26.3.1", "known_error": "In our tests on 28 metals, its plasma frequencies missed the measured ones by 13% in the median and were mostly too high, most of all in the magnets Fe and FeSn, at 1.7 and 2.6 times the measured."}, "notes": ["BoltzTraP2 interpolated the bands from 384 irreducible k-points. The sums over the Fermi surface are at 300 K, without spin–orbit coupling. The plasma frequency is Drude's, unscreened. All electrons are taken to have one mean free path λ, which isn't calculated. Correlations that make electrons heavier are left out."], "values": {"plasma_frequency_eV": 1.58, "rms_fermi_velocity_1e5_m_per_s": 3.01, "resistivity_times_mean_free_path_1e-16_ohm_m2": 67.5, "lowest_plasma_frequency_eV": 0.92, "highest_plasma_frequency_eV": 1.83, "resistivity_times_mean_free_path_along_best_axis_1e-16_ohm_m2": 50.7, "resistivity_times_mean_free_path_along_worst_axis_1e-16_ohm_m2": 150}, "structure": {"cell": {"a": 17.149, "b": 4.798, "c": 12.806, "beta": 126.58}, "sites": [["Ba", "2a", 0, 0, 0], ["Ba", "4i", 0.308, 0, 0.4182], ["Ba", "4i", 0.3769, 0, 0.1861], ["Sb", "2c", 0, 0, 0.5], ["Sb", "4i", 0.0573, 0, 0.3142], ["Sb", "4i", 0.3005, 0, 0.8664], ["As", "4i", 0.3732, 0, 0.7275]], "relaxed_in": "r²SCAN+rVV10", "starting_structure": "a calculated one from the Alexandria database"}, "ground_state": {"method": "r²SCAN+rVV10", "program": "dft", "energy_above_hull_meV_per_atom": 113, "magnetic_order": "none"}, "notes_on_the_results": {"notes": ["The plasma frequency is 1.83 eV at 18° from c, 1.81 along b and 0.92 at 18° from the normal to the bc plane, with a root mean square of 1.58. On their own k-mesh, these sums have 0.37 states per eV and atom at the Fermi level.", "The resistivity times λ is 50.7 × 10⁻¹⁶ Ω m² at 16° from c, 55.2 along b and 150 at 16° from the normal to the bc plane, with a harmonic mean of 67.5."]}, "run_times": {"this_property": ["r²SCAN+rVV10 single point with band energies, 5 runs (12 atoms, 120 k-points): from 23 s (bands at 55 k-points) to 67 s (bands at 320 k-points) on 16 vCPUs (Intel Xeon), summing to 3.1 min.", "BoltzTraP2, band interpolation and Boltzmann transport, 3 runs (12 atoms): from 2 s (4 bands, 148 irreducible k-points) to 3 s (3 bands, 55 irreducible k-points) on 4 vCPUs (Intel Xeon), summing to 7 s.", "Together these used 50 vCPU-minutes."]}}